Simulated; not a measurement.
{"formula": "CaPdAu2Ga4", "space_group": "R-3m", "property": "plasma frequency and Fermi velocity", "method": {"name": "r²SCAN", "program": "The DFT code and BoltzTraP2 26.3.1", "known_error": "In our tests on 28 metals, its plasma frequencies missed the measured ones by 13% in the median and were mostly too high, most of all in the magnets Fe and FeSn, at 1.7 and 2.6 times the measured."}, "notes": ["BoltzTraP2 interpolated the bands from 1008 irreducible k-points. The sums over the Fermi surface are at 300 K, without spin–orbit coupling. The plasma frequency is Drude's, unscreened. All electrons are taken to have one mean free path λ, which isn't calculated. Correlations that make electrons heavier are left out."], "structure": {"cell": {"a": 4.342, "c": 28.558}, "sites": [["Ca", "3a", 0, 0, 0], ["Pd", "3b", 0, 0, 0.5], ["Au", "6c", 0, 0, 0.2662], ["Ga", "6c", 0, 0, 0.1375], ["Ga", "6c", 0, 0, 0.4101]], "relaxed_in": "r²SCAN", "starting_structure": "a calculated one from the Alexandria database"}, "values": {"plasma_frequency_eV": 6.42, "rms_fermi_velocity_1e5_m_per_s": 9.06, "resistivity_times_mean_free_path_1e-16_ohm_m2": 11.4, "lowest_plasma_frequency_eV": 2.63, "highest_plasma_frequency_eV": 7.64, "resistivity_times_mean_free_path_along_best_axis_1e-16_ohm_m2": 8.29, "resistivity_times_mean_free_path_along_worst_axis_1e-16_ohm_m2": 48.3}, "ground_state": {"method": "r²SCAN", "program": "dft", "energy_above_hull_meV_per_atom": 130, "magnetic_order": "none"}, "notes_on_the_results": {"notes": ["The plasma frequency is 7.64 eV in the ab plane and 2.63 along c, with a root mean square of 6.42. On their own k-mesh, these sums have 0.37 states per eV and atom at the Fermi level.", "The resistivity times λ is 8.29 × 10⁻¹⁶ Ω m² in the ab plane and 48.3 along c, with a harmonic mean of 11.4."]}, "run_times": {"this_property": ["r²SCAN single point with band energies (8 atoms, 392 k-points, bands at 66 k-points): 23 s on 4 vCPUs (Intel Xeon).", "r²SCAN single point with band energies, 6 runs (8 atoms, 392 k-points): from 8 s (bands at 144 k-points) to 33 s (bands at 320 k-points) on 16 vCPUs, summing to 1.7 min.", "BoltzTraP2, band interpolation and Boltzmann transport, 4 runs (8 atoms, 6 bands): from 6 s (144 irreducible k-points) to 18 s (1,008 irreducible k-points) on 4 vCPUs (AMD EPYC), summing to 40 s.", "Together these used 31 vCPU-minutes."]}}